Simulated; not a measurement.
{"formula": "SrYRh4", "space_group": "F-43m", "property": "Bader charges", "method": {"name": "r²SCAN, with Bader's analysis of the density", "program": "our DFT code", "known_error": "In our tests on over 100 crystals, our DFT code's and VASP's mean charges of an element differed by 0.01 e in the median, and by about 0.3 e at most, in perchlorates, where our DFT code's match a calculation with all the electrons."}, "notes": ["A Bader charge is not an oxidation state: in a salt it's usually smaller, and in an alloy it also counts how the atoms share the space.", "Our own script averages the atoms' charges, and gives any maximum of the density on a bond between two like atoms of a non-metal or metalloid to those atoms.", "Electrons between the atoms, as in an electride, count as an atom's unless the density has a maximum there."], "values": {"mean_charges_e": {"Sr": 1.24, "Y": 1.7, "Rh": -0.74}, "mean_basin_volumes_Å3": {"Sr": 15.9, "Y": 15.1, "Rh": 19.5}}, "structure": {"cell": {"a": 7.586}, "sites": [["Sr", "4a", 0, 0, 0], ["Y", "4c", 0.25, 0.25, 0.25], ["Rh", "16e", 0.6247, 0.6247, 0.6247]], "relaxed_in": "r²SCAN", "starting_structure": "a calculated one from the Alexandria database"}, "ground_state": {"method": "r²SCAN", "program": "our DFT code", "energy_above_hull_meV_per_atom": 12, "magnetic_order": "none"}, "run_times": {"this_property": ["Our DFT code, r²SCAN single point with Bader charges (6 atoms, 9×9×9 k-mesh): 10 s on 4 vCPUs (AMD EPYC)."]}}